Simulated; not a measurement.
{"formula": "Tl2AgF7", "space_group": "Cmmm", "property": "band gap", "method": {"name": "HSE06, without phonons or spin–orbit coupling, but for the values that name the coupling", "program": "dft", "known_error": "In our tests on ten halides of Tl or Pb, HSE06 without spin–orbit coupling missed the measured gap by 0.3 eV on average, either way."}, "notes": ["The change that spin–orbit coupling makes to the gap is from HSE06 made self-consistent with it."], "structure": {"cell": {"a": 6.927, "b": 10.742, "c": 4.247}, "sites": [["Tl", "4i", 0, 0.1993, 0], ["Ag", "2c", 0.5, 0, 0.5], ["F", "2a", 0, 0, 0], ["F", "4j", 0, 0.24, 0.5], ["F", "8p", 0.1907, 0.3663, 0]], "relaxed_in": "r²SCAN", "starting_structure": "a calculated one from the Alexandria database"}, "values": {"band_gap_eV": 2.85, "gap_type": "direct", "valence_top_at": "Γ", "conduction_bottom_at": "Γ", "least_direct_gap_eV": 2.85, "band_gap_with_spin_orbit_eV": 2.69, "least_direct_gap_with_spin_orbit_eV": 2.69}, "ground_state": {"method": "r²SCAN", "program": "dft", "energy_above_hull_meV_per_atom": 71, "band_gap_eV": 1.39, "band_gap_with_spin_orbit_eV": 1.23, "magnetic_order": "none"}, "run_times": {"this_property": ["HSE06 single point with band energies (10 atoms, 147 k-points, bands at 5 k-points): 21 s on 16 vCPUs (Intel Xeon).", "HSE06 single point (10 atoms, 36 k-points): 10 s on 16 vCPUs (Intel Xeon).", "HSE06+SOC single point (10 atoms, 36 k-points): 86 s on 16 vCPUs (Intel Xeon).", "Together these used 31 vCPU-minutes."]}}